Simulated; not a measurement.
{"formula": "NiPd5S", "space_group": "P4/mmm", "property": "band gap", "method": {"name": "HSE06, without phonons or spin–orbit coupling", "program": "dft", "known_error": "In our tests HSE06 left no gap in two magnets that are measured to have one of about 1 eV or more."}, "notes": ["The calculation keeps the crystal's symmetry, so it could miss a gap that needs orbitals or charges to order, or atoms to pair.", "The remaining notes are on the crystal's structure and ground state.", "r²SCAN can give a metal moments that are too large, or that the real one lacks, and can choose the wrong order."], "caution": "The crystal's structure or ground state is in some doubt; see the notes after the results.", "values": {"band_gap_eV": 0.0}, "structure": {"cell": {"a": 3.911, "c": 6.784}, "sites": [["Ni", "1a", 0, 0, 0], ["Pd", "1c", 0.5, 0.5, 0], ["Pd", "4i", 0, 0.5, 0.2826], ["S", "1d", 0.5, 0.5, 0.5]], "relaxed_in": "r²SCAN", "starting_structure": "a calculated one from the Alexandria database"}, "ground_state": {"method": "r²SCAN", "program": "dft", "energy_above_hull_meV_per_atom": 61, "band_gap_eV": 0.0, "magnetic_order": "antiferromagnetic", "kind_of_order_is_decided_in_this_method": false}, "notes_on_the_results": {"notes": ["The remaining notes are on the crystal's structure and ground state.", "The magnetic order is undecided, since the lowest states are too close to rank with confidence.", "In its magnetic order, a distortion strains the crystal by up to 0.9% and shifts atoms by up to 0.02 Å, which is averaged out in the structure that is given."]}, "run_times": {"this_property": ["HSE06 single point with band energies, 2 runs (14 atoms, 72 k-points, bands at 11 k-points, spin-polarised): 4.6 to 6.9 min each on 16 vCPUs (Intel Xeon).", "PBEsol+U single point, 2 runs (14 atoms, 18 k-points, spin-polarised): 15 to 18 s each on 4 vCPUs (Intel Xeon).", "PBEsol+U search for the lowest filling of the orbitals (14 atoms, 18 k-points, spin-polarised, light settings): 8.0 min on 4 vCPUs (Intel Xeon).", "Together these used 3.6 vCPU-hours."]}}